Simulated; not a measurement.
{"formula": "Mg6Zn5", "space_group": "C2/m", "property": "relaxed structure and formation energy", "method": {"name": "r²SCAN", "program": "dft", "known_error": "On alloys and other crystals with few anions or none in our tests, it missed measured formation enthalpies by 0.05 eV per atom and volumes by 1.5% on average. Its competing phases and elements may have used any of our builds. Put on one zero, their energies agreed within 0.13 meV per atom in nine of ten, but about one magnetic run in fifty ended in another state."}, "notes": ["A learned potential took the relaxation's first steps, and DFT finished it. No distortion of lower symmetry was looked for, except any that an order of spins or orbitals brings, so the crystal may be unstable against one.", "The hull is built from a list of measured and predicted phases of these elements, in the same method. Most of those were relaxed by a learned potential and then loosely by DFT, which in a few left the potential's cell as it was.", "The states at the Fermi level are averaged over about 0.1 eV.", "A label such as Mg1 counts that element's sites, in the structure's order.", "The formation energy is relative to hcp Mg and hcp Zn.", "Our list of phases has no other structure of this formula, so none was compared."], "values": {"formation_energy_eV_per_atom": -0.048, "energy_above_hull_meV_per_atom": 65, "cohesive_energy_eV_per_atom": 1.65, "band_gap_eV": 0.0, "states_at_fermi_level_per_eV_per_atom": 0.31, "unenhanced_sommerfeld_coefficient_mJ_per_K2_per_mol_of_atoms": 0.72, "density_g_per_cm3": 3.86, "volume_Å3_per_atom": 18.48, "magnetic_order": "none", "dimensions_of_bonding": 3, "is_polar": false, "nearest_neighbours_Å": {"Mg–Zn": 2.73, "Zn–Zn": 2.76}, "neighbours": {"Mg1": "6 Zn (2 at 2.85, 2 at 2.86 and 2 at 2.88 Å) and 5 Mg (1 at 3.13 and 4 at 3.14 Å)", "Mg2": "7 Zn at 2.73 to 2.89 Å and 4 Mg (1 at 3.12, 2 at 3.14 and 1 at 3.15 Å)", "Zn1": "8 Mg (4 at 2.73 and 4 at 2.86 Å) and 4 Zn (2 at 3.23 and 2 at 3.29 Å) [distorted cuboctahedron]", "Zn2": "5 Zn (1 at 2.76 and 4 at 3.23 to 3.29 Å) and 8 Mg at 2.82 to 2.89 Å", "Zn3": "3 Zn (1 at 2.76 and 2 at 3.27 Å) and 8 Mg (2 at 2.78, 2 at 2.81 and 4 at 2.85 Å)"}, "lowest_mixture_of_other_formulas": [{"formula": "MgZn2", "space_group": "P6_3/mmc", "share_of_atoms": 0.682, "formation_energy_eV_per_atom": -0.165, "structure_is_from": "the Materials Project"}, {"formula": "Mg", "share_of_atoms": 0.318}], "energy_above_that_mixture_meV_per_atom": 65}, "structure": {"cell": {"a": 14.077, "b": 6.53, "c": 4.591, "beta": 105.56}, "sites": [["Mg", "4g", 0, 0.2606, 0], ["Mg", "8j", 0.1581, 0.2585, 0.6291], ["Zn", "2c", 0, 0, 0.5], ["Zn", "4i", 0.1709, 0, 0.1313], ["Zn", "4i", 0.324, 0, 0.8607]], "relaxed_in": "r²SCAN", "before_relaxation": {"source": "a calculated one from the Alexandria database", "space_group": "C2/m", "cell": {"a": 14.355, "b": 6.327, "c": 4.772, "beta": 103.92}, "sites": [["Mg", "4g", 0, 0.2584, 0], ["Mg", "8j", 0.1565, 0.2577, 0.6148], ["Zn", "2c", 0, 0, 0.5], ["Zn", "4i", 0.1727, 0, 0.1219], ["Zn", "4i", 0.3238, 0, 0.8721]]}}, "notes_on_the_results": {"notes": ["The relaxed crystal is itself among the listed phases, one from Alexandria.", "No lower state came from starting with parallel spins."]}, "run_times": {"relaxation_and_ground_state": ["The learned potential PET-MAD, first guess at the structure, which DFT may not use (11 atoms): 13 s on 4 vCPUs (AMD EPYC).", "r²SCAN single point, 2 runs (11 atoms): 12 s (160 k-points, light settings) and 17 s (48 k-points, spin-polarised) on 4 vCPUs (AMD EPYC).", "r²SCAN single point, 3 runs (11 atoms): from 7 s (160 k-points, spin-polarised, light settings) to 10 s (480 k-points) on 16 vCPUs (AMD EPYC), summing to 25 s.", "r²SCAN relaxation (11 atoms, 192 k-points, 6 steps): 13 s on 16 vCPUs (AMD EPYC).", "r²SCAN single point with band energies (11 atoms, 224 k-points, bands at 286 k-points): 13 s on 16 vCPUs (AMD EPYC).", "Together these used 16 vCPU-minutes."]}}